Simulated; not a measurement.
{"formula": "Y10Si17", "space_group": "Imm2", "property": "relaxed structure and formation energy", "method": {"name": "r²SCAN", "program": "dft", "known_error": "On alloys and other crystals with few anions or none in our tests, it missed measured formation enthalpies by 0.05 eV per atom and volumes by 1.5% on average. Its competing phases and elements may have used one too. Put on one zero, their energies agreed within 0.13 meV per atom in nine of ten, but about one magnetic run in fifty ended in another state."}, "notes": ["A learned potential took the relaxation's first steps, and DFT finished it. No distortion of lower symmetry was looked for, except any that an order of spins or orbitals brings, so the crystal may be unstable against one.", "The hull is built from a list of measured and predicted phases of these elements, in the same method. Most of those were relaxed by a learned potential and then loosely by DFT, which in a few left the potential's cell as it was.", "In our tests the cohesive energies of 22 transition metals missed by 0.4 eV per atom on average, and a compound carries its elements' errors in proportion.", "The states at the Fermi level are averaged over about 0.1 eV.", "A label such as Y1 counts that element's sites, in the structure's order.", "The formation energy is relative to hcp Y (ferromagnetic in r²SCAN, unlike the real metal; the moments lower it by about 40 meV per atom) and diamond Si.", "Our list of phases has no other structure of this formula, so none was compared."], "structure": {"cell": {"a": 8.273, "b": 19.312, "c": 6.715}, "sites": [["Y", "4c", 0.245, 0, 0], ["Y", "8e", 0.2477, 0.3996, 0.0055], ["Y", "8e", 0.2485, 0.3002, 0.5022], ["Si", "2a", 0, 0, 0.3221], ["Si", "2a", 0, 0, 0.6704], ["Si", "2b", 0, 0.5, 0.1358], ["Si", "4d", 0, 0.1038, 0.8459], ["Si", "4d", 0, 0.1175, 0.1971], ["Si", "4d", 0, 0.199, 0.6234], ["Si", "4d", 0, 0.2871, 0.1921], ["Si", "4d", 0, 0.3002, 0.8355], ["Si", "4d", 0, 0.3994, 0.3392], ["Si", "4d", 0, 0.4145, 0.6896]], "relaxed_in": "r²SCAN", "before_relaxation": {"source": "a guess, made by putting other elements into another crystal's structure, and relaxing or resizing it with learned potentials", "space_group": "Imm2", "cell": {"a": 8.276, "b": 19.288, "c": 6.704}, "sites": [["Y", "4c", 0.2466, 0, 0], ["Y", "8e", 0.2477, 0.3994, 0.0077], ["Y", "8e", 0.2487, 0.3007, 0.5014], ["Si", "2a", 0, 0, 0.3211], ["Si", "2a", 0, 0, 0.6691], ["Si", "2b", 0, 0.5, 0.1288], ["Si", "4d", 0, 0.1039, 0.8473], ["Si", "4d", 0, 0.118, 0.2026], ["Si", "4d", 0, 0.1997, 0.6205], ["Si", "4d", 0, 0.2862, 0.1918], ["Si", "4d", 0, 0.3001, 0.8354], ["Si", "4d", 0, 0.3999, 0.3398], ["Si", "4d", 0, 0.4152, 0.6939]]}}, "values": {"formation_energy_eV_per_atom": -0.714, "energy_above_hull_meV_per_atom": 2, "cohesive_energy_eV_per_atom": 5.18, "band_gap_eV": 0.0, "states_at_fermi_level_per_eV_per_atom": 0.2, "unenhanced_sommerfeld_coefficient_mJ_per_K2_per_mol_of_atoms": 0.47, "density_g_per_cm3": 4.23, "volume_Å3_per_atom": 19.87, "magnetic_order": "none", "dimensions_of_bonding": 3, "is_polar": true, "nearest_neighbours_Å": {"Si–Si": 2.32, "Y–Si": 2.93}, "neighbours": {"Y1": "11 Si at 2.96 to 3.32 Å", "Y2 and Y3": "10 Si at 2.93 to 3.29 Å", "Si1 and Si8": "3 Si at 2.34 to 2.42 Å and 6 Y at 2.96 to 3.10 Å", "Si2": "3 Si (2 at 2.32 and 1 at 2.34 Å) and 6 Y (2 at 3.00 and 4 at 3.06 Å)", "Si3, Si6, Si7 and Si10": "2 Si at 2.37 to 2.42 Å (105 to 110° apart) and 6 Y at 2.93 to 3.29 Å [more Si from 3.27 Å]", "Si4 and Si9": "3 Si at 2.32 to 2.38 Å and 6 Y at 2.98 to 3.10 Å", "Si5": "2 Si at 2.37 and 2.42 Å (104° apart) and 6 Y (2 at 2.93, 2 at 2.96 and 2 at 3.32 Å) [2 more Si at 3.27 to 3.28 Å]"}, "shortest_distances_of_other_pairs_Å": {"Y–Y": 3.85}, "lowest_mixture_of_other_formulas": [{"formula": "Y3Si5", "space_group": "P-62c", "share_of_atoms": 0.988, "formation_energy_eV_per_atom": -0.725, "structure_is_from": "our own calculations"}, {"formula": "Si", "share_of_atoms": 0.012}], "energy_above_that_mixture_meV_per_atom": 2}, "notes_on_the_results": {"notes": ["The relaxed crystal is itself among the listed phases, one built by analogy with a form of Dy₁₀Si₁₇.", "No lower state came from starting with parallel spins."]}, "run_times": {"relaxation_and_ground_state": ["The learned potential PET-MAD, first guess at the structure, which DFT may not use (27 atoms): 10 s on 4 vCPUs (AMD EPYC).", "r²SCAN single point (27 atoms, 24 k-points, spin-polarised): 65 s on 4 vCPUs (Intel Xeon).", "r²SCAN single point, 4 runs (27 atoms): from 12 s (72 k-points, light settings) to 25 s (200 k-points) on 16 vCPUs, summing to 83 s.", "r²SCAN relaxation (27 atoms, 72 k-points, 6 steps): 30 s on 16 vCPUs (AMD EPYC).", "r²SCAN single point with band energies (27 atoms, 80 k-points, bands at 77 k-points): 40 s on 16 vCPUs (AMD EPYC).", "Together these used 46 vCPU-minutes."]}}